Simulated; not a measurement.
{"formula": "La3RhIr2Sn3", "space_group": "P-62m", "property": "electric field gradients and quadrupole couplings", "method": {"name": "r²SCAN", "program": "dft", "known_error": "These runs use's own PAW data, which differ from the ground state's."}, "notes": ["The gradients are for atoms at rest. Vzz is the tensor's principal value of largest size. A coupling is the size of eQVzz/h, for the isotope's tabulated quadrupole moment Q (Stone, IAEA, INDC(NDS)-0833, 2021).", "Spin–orbit coupling is left out, which can move the gradients at and beside Ir and Sn. In our tests it moved some heavy elements' by next to nothing, and Bi's in Bi₂Se₃ by over half."], "caution": "Some of these results are doubtful; see the notes after them.", "structure": {"cell": {"a": 7.514, "c": 4.242}, "sites": [["La", "3f", 0.4181, 0, 0], ["Rh", "1a", 0, 0, 0], ["Ir", "2d", "1/3", "2/3", 0.5], ["Sn", "3g", 0.7551, 0, 0.5]], "relaxed_in": "r²SCAN", "starting_structure": "a calculated one from the Open Quantum Materials Database"}, "values": {"sites": {"La": {"Vzz_1e21_V_per_m2": -9.67, "asymmetry": 0.67, "isotope": "139La", "quadrupole_coupling_size_MHz": 48.1, "highest_NQR_line_MHz": 9.83}, "Rh": {"Vzz_1e21_V_per_m2": 0.92, "asymmetry": 0.0}, "Ir": {"Vzz_1e21_V_per_m2": 37.6, "asymmetry": 0.0, "Vzz_axis": "along c", "isotope": "191Ir", "quadrupole_coupling_size_MHz": 741, "highest_NQR_line_MHz": 371}, "Sn": {"Vzz_1e21_V_per_m2": -11.0, "asymmetry": 0.41}}}, "ground_state": {"method": "r²SCAN", "program": "dft", "energy_above_hull_meV_per_atom": 1, "magnetic_order": "none"}, "notes_on_the_results": {"notes": ["By Löwdin's projections in the DFT code, Ir's d orbitals hold 8.17 electrons, and dxy + dx²−y² − (dxz + dyz)/2 − dz² is −0.02, with z along the axis of Vzz. These counts move charge from anions to cations, so they compare only between sites with like neighbours, and to about 0.03 electron. A positive imbalance makes Vzz more positive, but uneven p orbitals, which aren't counted, often outweigh it.", "The gradient at Ir is less sure than the known error says.", "At La, Rh and Sn, a coarser mesh of k-points may change the gradient by up to a quarter, or by 0.04 × 10²¹ V/m² where it is small."]}, "run_times": {"this_property": ["r²SCAN single point with electric field gradients (9 atoms, 2,299 k-points): 4.4 min on 4 vCPUs (Intel Xeon).", "r²SCAN single point with electric field gradients on a coarser k-mesh as a check (9 atoms, 1,215 k-points): 2.5 min on 4 vCPUs (Intel Xeon).", "r²SCAN single point (9 atoms, 588 k-points): 43 s on 4 vCPUs (AMD EPYC).", "Together these used 31 vCPU-minutes."]}}